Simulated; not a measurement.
{"formula": "RuV4S8", "space_group": "P6_3/mmc", "property": "band gap", "method": {"name": "HSE06, without phonons or spin–orbit coupling", "program": "dft", "known_error": "In our tests HSE06 left no gap in two magnets that are measured to have one of about 1 eV or more."}, "notes": ["The calculation keeps the crystal's symmetry, so it could miss a gap that needs orbitals or charges to order, or atoms to pair.", "An atomic sphere holds only a third to three quarters of a 4d or 5d ion's spin.", "The remaining notes are on the crystal's structure and ground state.", "Without a U, r²SCAN can turn an insulating sulfide or selenide with moments into a metal, as r²SCAN did GaV₄S₈ in our tests, though most such metals had no gap in HSE06 either."], "caution": "Some of these results are doubtful; see the notes after them.", "structure": {"cell": {"a": 6.398, "c": 11.674}, "sites": [["Ru", "2a", 0, 0, 0], ["V", "2b", 0, 0, 0.25], ["V", "6h", 0.4918, 0.9836, 0.25], ["S", "4f", "1/3", "2/3", 0.1207], ["S", "12k", 0.1664, 0.3328, 0.6269]], "relaxed_in": "r²SCAN", "starting_structure": "a guess, made by putting other elements into a known structure and scaling its cell"}, "values": {"band_gap_eV": 0.0, "sizes_of_the_largest_moments_within_atomic_spheres_μB": {"V": 1.27, "Ru": 0.39}}, "ground_state": {"method": "r²SCAN", "program": "dft", "energy_above_hull_meV_per_atom": 82, "band_gap_eV": 0.0, "magnetic_order": "ferrimagnetic", "kind_of_order_is_decided_in_this_method": false}, "notes_on_the_results": {"notes": ["The bands touch, cross or nearly do, so any gap is under 0.05 eV.", "The band edges aren't followed once the gap has closed, so how far the bands overlap or have crossed is unknown.", "It isn't counted as a half-metal in HSE06: the majority spin has a gap of 0.62 eV, but the Fermi level lies at or beyond its upper edge.", "The moments change markedly in HSE06: one on V is 0.90 μB, against 0.07 μB in r²SCAN.", "HSE06's run for the gap ends with other moments than the ground state's: the moment on one V goes from 0.07 to 0.90 μB.", "The remaining notes are on the crystal's structure and ground state.", "The magnetic order is undecided, since the lowest states are too close to rank with confidence. DFT often gives a metal weak moments that the real one lacks, so this one's may not be real."]}, "run_times": {"this_property": ["HSE06 single point with band energies, 2 runs (26 atoms, 75 k-points, bands at 12 k-points, spin-polarised): 1.8 to 7.4 min each on 32 vCPUs.", "PBEsol+U single point, 2 runs (26 atoms, 12 k-points, spin-polarised): 60 s to 4.7 min each on 4 vCPUs (Intel Xeon).", "PBEsol+U search for the lowest filling of the orbitals (26 atoms, 12 k-points, spin-polarised, light settings): 21 min on 4 vCPUs (Intel Xeon).", "PBEsol+U single point, 3 runs (26 atoms, 12 k-points, spin-polarised): 39 s to 2.0 min each on 4 vCPUs (Intel Xeon), summing to 3.5 min.", "PBEsol+U single point (26 atoms, 12 k-points, spin-polarised): 26 s on 16 vCPUs (AMD EPYC).", "Together these used 7.1 vCPU-hours."]}}